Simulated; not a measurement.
{"formula": "Na3BiNp2Se6", "space_group": "C2/m", "property": "electric field gradients and quadrupole couplings", "method": {"name": "r²SCAN+rVV10", "program": "dft", "known_error": "In our tests on 74 crystals, none a known magnet or with a U, 83 quadrupole couplings lay typically 10% from the measured ones, but small ones can be far off, and in four salts with nearly degenerate d orbitals Fe's Mössbauer splittings were mostly 1.6 to 3 times too large."}, "notes": ["The gradients are for atoms at rest. Vzz is the tensor's principal value of largest size. A coupling is the size of eQVzz/h, for the isotope's tabulated quadrupole moment Q (Stone, IAEA, INDC(NDS)-0833, 2021, and for Bi arXiv:2503.19488). A site's number counts its element's sites in the structure's order. The gradients are calculated with harder PAW data than usual, which can change the gradients at elements other than Bi by about a tenth.", "Spin–orbit coupling is left out, which can move the gradients at and beside Bi and Np. In our tests it moved some heavy elements' by next to nothing, and Bi's in Bi₂Se₃ by over half.", "The gradients are those of the magnetic state, whose order, uneven filling of the orbitals or slight distortion can give a site a gradient or an asymmetry that the structure's symmetry forbids. Where it makes a site's atoms differ, the largest is given. An NQR line leaves out the hyperfine field of that order, which would split it.", "The remaining notes are on the crystal's structure and ground state.", "A partly filled 5f shell has several states in r²SCAN, and a calculation can end in one that is up to 0.1 eV per atom above the lowest, with another gap and another ranking of the magnetic orders.", "The ground state's moments on neptunium are the spins alone, without the orbital moments that spin–orbit coupling brings. The real moments on neptunium, and their order, may be quite different, or they may vanish.", "r²SCAN puts the filled 5f levels of neptunium too high and the empty ones too low, so the real gap may be much wider than r²SCAN's.", "The ground state's band edges weren't searched for again with spin–orbit coupling, so its gap with that may be too wide. The ground state's two gaps alone don't show whether spin–orbit coupling has inverted the bands.", "With spin–orbit coupling a gap in r²SCAN+rVV10 is usually too narrow, unless the bands are inverted, so it needn't be nearer the real one than the gap without.", "r²SCAN+rVV10 can choose the wrong magnetic order, or give one to a crystal that really has none."], "caution": "Some of these results are doubtful; see the notes after them.", "values": {"sites": {"Na1": {"Vzz_1e21_V_per_m2": 0.168, "asymmetry": 0.03, "isotope": "23Na", "quadrupole_coupling_size_MHz": 0.424, "highest_NQR_line_MHz": 0.212}, "Na2": {"Vzz_1e21_V_per_m2": 0.074, "asymmetry": 1.0, "isotope": "23Na", "quadrupole_coupling_size_MHz": 0.187, "highest_NQR_line_MHz": 0.108}, "Bi": {"Vzz_1e21_V_per_m2": -7.57, "asymmetry": 0.34, "Vzz_axis": "at 62° to its shortest bond (to Se)", "isotope": "209Bi", "quadrupole_coupling_size_MHz": 77.3, "highest_NQR_line_MHz": 12.8}, "Np": {"Vzz_1e21_V_per_m2": null}, "Se1": {"Vzz_1e21_V_per_m2": 13.6, "asymmetry": 0.07}, "Se2": {"Vzz_1e21_V_per_m2": 14.0, "asymmetry": 0.12}}}, "structure": {"cell": {"a": 7.347, "b": 12.654, "c": 7.288, "beta": 109.37}, "sites": [["Na", "2a", 0, 0, 0], ["Na", "4g", 0, 0.3372, 0], ["Bi", "2d", 0, 0.5, 0.5], ["Np", "4h", 0, 0.1684, 0.5], ["Se", "4i", 0.246, 0, 0.7384], ["Se", "8j", 0.2473, 0.3334, 0.7409]], "relaxed_in": "r²SCAN+rVV10", "starting_structure": "a calculated one from the Alexandria database"}, "ground_state": {"method": "r²SCAN+rVV10", "program": "dft", "energy_above_hull_meV_per_atom": 2, "magnetic_order": "antiferromagnetic", "kind_of_order_is_decided_in_this_method": false}, "notes_on_the_results": {"notes": ["In 10²¹ V/m², Vzz comes out as +6.3 (asymmetry 0.90) at Np. That isn't given as a value, since the f shell may be partly filled, and this calculation can't be relied on for which of its orbitals are filled.", "By Löwdin's projections, Bi's p orbital along the axis of Vzz holds 0.77 electrons, and the two across it 0.73 each on average. These counts move charge from anions to cations, so they compare only between sites with like neighbours, and to about 0.03 electron. In our tests an imbalance of under 0.2 electron followed the gradient poorly.", "Where the asymmetry is near 1, Vzz's sign and axis say little.", "The remaining notes are on the crystal's structure and ground state.", "Its orders lie further apart than couplings of spins could put them, mostly by their fillings of the 5f orbitals, so the order is in doubt."]}, "run_times": {"this_property": ["r²SCAN+rVV10 single point with electric field gradients, with its SCF unconverged, 2 runs (24 atoms, 80 k-points, spin-polarised, 800 eV cutoff): 44 to 92 min each on 16 vCPUs (Intel Xeon).", "r²SCAN+rVV10 single point with electric field gradients (24 atoms, 80 k-points, spin-polarised, 800 eV cutoff): 71 min on 32 vCPUs (Intel Xeon).", "r²SCAN+rVV10 single point (24 atoms, 80 k-points, spin-polarised): 2.3 min on 16 vCPUs (Intel Xeon).", "Together these used 75 vCPU-hours."]}}